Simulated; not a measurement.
{"property": "formation energy and charge levels of a defect in a 2D semiconductor or insulator", "host": "monolayer SnSe₂ (1T)", "formula": "SnSe2", "defect": "Ge on a site of Sn", "symbol": "Ge_Sn", "series": ["Atoms on a site of Sn, in monolayer SnSe₂, with what is put in changing", "Monolayers with Ge on the site of a cation, with the host changing"], "method": "Plane-wave PAW DFT in our DFT code, on a free-standing monolayer that repeats only in its plane, with no symmetry and no vibrations. r²SCAN+rVV10 made 69 rough relaxations in a cell of 36 sites at one k-point, from different sites, remade bonds, random moves and net spins, and from the lowest neutral shapes among 120 relaxations in the learned potential PET-MAD and in another. r²SCAN+rVV10 relaxed the lowest few at each charge in the main cell of 108 sites at Γ, and HSE06, which has no dispersion here, relaxed the lowest few of those, and each charge's shape at the next. r²SCAN+rVV10 also tried HSE06's lowest. rev-vdW-DF2 relaxed only r²SCAN+rVV10's lowest, or failing that HSE06's. Each of these three functionals has its own lattice, which is held. Forces were brought under 0.025 eV/Å. The charges from −2 to +2 were tried. The screened hybrid is a single point on HSE06's structure. It is r²SCAN with a share of exact exchange that follows the sheet's calculated screening, from 10% at short range to 100% at long range. Spin–orbit coupling is only in the values that name it, which are single points with any moment along the normal. Each listed charge's lowest state in the main cell was tested by our DFT code's search for lower electronic states. A charged cell is corrected to a lone defect by our own form of the dielectric-slab correction (after Komsa and others, Phys. Rev. X 4, 031044), with r²SCAN+rVV10's static polarisabilities and the far atoms' potentials.", "lab_check_and_known_error": "This kind missed its lab check for levels, sites and ionisation energies, and passed it for the type of doping. The levels were measured by tunnelling in Mo and W dichalcogenides on substrates, while these sheets are free, and are themselves uncertain by 0.1 to 0.35 eV. With spin–orbit shifts added, HSE06's one-electron levels missed 21 measured depths by 0.30 eV on average (14% of the gap, against a mark of 10%), mostly by being shallower, and ordered 87% of clearly different pairs rightly. Its charge transition levels missed 12 by 0.29 eV (15%), the screened hybrid's by 0.27 (14%), and both ordered only 55% rightly. HSE06 had the measured type of doping in 24 of 26 cases, and the site, shape or spin in 10 of 14, some of them measured on thicker crystals, and two hosts' ionisation energies missed by 3% on average. Before doubtful measurements were set aside those were 25 of 29, 10 of 15 and, for three hosts, 6%. No formation energy was checked against a measurement. In r²SCAN+rVV10, and mostly in Mo and W dichalcogenides, a cell about twice as large moved formation energies and levels by 0.02 eV on average (under 1% of the mean energy or gap), though a shallow carrier's can move by 0.2. In that functional VASP repeated 49 formation energies to 0.02 eV on average (0.7% of their mean size), and 99 levels to under 0.01 eV (0.3% of the gap). In 59 cases from across this kind, a search with three times the starts found an HSE06 state that was over 0.1 eV lower (4% of a typical gap) at 10 of 195 charges, by up to 0.85 eV, though at none in a Mo or W dichalcogenide.", "definitions": "A defect counts as named while its guests stay near their sites and no other atom leaves its own by most of a bond. Other defects of the same atoms, such as swaps, weren't searched in full. Charge transition levels are thermodynamic, between the lowest shapes and spins found at each charge, and include the weakly screened energy of charging a sheet in vacuum. Of the band gaps, only the screened hybrid's and G₀W₀'s have that energy too, so a level just beyond another method's edge (a negative depth) can be inside a free sheet's gap. The screened hybrid's depths can be a few tenths of an eV too large, as its gap is mostly wider than G₀W₀'s and lacks spin–orbit coupling. A substrate or a dielectric would narrow the gap, and make donors and acceptors shallower. A carrier spreads over the cell if its mean weight on the outer half of the atoms is over 60% of that on all. A charge that is only such a carrier isn't counted, and a method that doesn't hold a charge has no value for its levels. A defect that is positive at mid-gap acts as a donor, and one that is negative as an acceptor, while a neutral one may still be a deep trap. There two charges are given where a level lies within 0.1 eV, and a neutral defect's spread carrier counts as given up. The screening length is 2π times the in-plane polarisability. One-electron levels are Kohn–Sham eigenvalues above that method's valence band, aligned by the far atoms with no charge correction. They're among the ten bands on either side of the last filled one, less those that spread over the cell. Without spin or spin–orbit coupling each holds two electrons. HSE06's solid reservoirs have r²SCAN+rVV10's cells, which are scaled to its own minimum unless they hold layers, chains or molecules. In a limit that is rich in one of the host's elements, the monolayer sets the other's, and no further compound is considered. A method in which the monolayer is unstable against its elements has no such limits. Heights count from the bent sheet, and nearest atoms are in Å from the defect's middle, with z along the normal. Moments are Hirshfeld's. A small v is a vacancy.", "notes": ["At the charge +2 the atoms ended as another defect than HSE06's, or didn't settle, in rev-vdW-DF2, so those values are left out.", "In HSE06 the level to the charge -2 lies well inside the conduction band, and isn't listed.", "The charge +3 wasn't tried, and may be stable too."], "host_values": {"lattice_constants_Å": {"HSE06": [3.823], "r²SCAN+rVV10": [3.815], "rev-vdW-DF2": [3.848]}, "bonds_in_HSE06_Å": {"Sn–Se": [2.7]}, "band_gap_eV": {"HSE06": 1.52, "screened hybrid": 2.36, "r²SCAN+rVV10": 1.1, "rev-vdW-DF2": 0.71, "r²SCAN+rVV10 with spin–orbit coupling": 1.08, "G₀W₀ from r²SCAN, on HSE06's structure": 2.19}, "valence_band_from_the_vacuum_eV": {"HSE06": -6.58, "screened hybrid": -7.05, "r²SCAN+rVV10": -6.34, "rev-vdW-DF2": -6.17, "r²SCAN+rVV10 with spin–orbit coupling": -6.29}, "static_screening_length_in_r²SCAN+rVV10_Å": 57.8, "carriers_trapped_by_the_perfect_sheet": {"about": "In the same cells and methods, the sheet with no defect was searched for a pair of holes or of electrons that traps itself, from joined atoms and broken bonds, and in HSE06 for a single carrier, from a few distortions. A positive depth means that they are lower trapped than in the band, and a negative one that the state is metastable. No barrier to trapping was calculated, and none of this was checked against a measurement.", "states": [{"carriers": "two holes", "structure_in_HSE06": "Of the host's atoms, these have drawn together: Se–Se from 3.82 to 2.39 Å. Of the host's atoms, these have drawn apart: Se–Sn from 2.70 to 3.85 Å (×2). The sheet bends by 0.2 Å across the cell.", "transition": "(+2/0)", "above_the_valence_band_eV": {"HSE06": -0.08, "screened hybrid": 0.24, "r²SCAN+rVV10": -0.44}}]}, "formation_energy_eV_per_formula_unit": {"HSE06": -1.22, "r²SCAN+rVV10": -1.11, "rev-vdW-DF2": -0.81}}, "formation_energy_when_neutral_eV": {"from diamond-structure Ge and α-Sn": {"HSE06": 0.9, "r²SCAN+rVV10": 0.96, "rev-vdW-DF2": 0.77}, "on the two limits": "They are lower bounds, since a guest's own compounds with the host's elements may form first, which can raise them by several eV.", "Sn-rich, with Ge from diamond-structure Ge": {"HSE06": 0.9, "r²SCAN+rVV10": 0.96, "rev-vdW-DF2": 0.77}, "Se-rich, with Ge from diamond-structure Ge": {"HSE06": -0.32, "r²SCAN+rVV10": -0.15, "rev-vdW-DF2": -0.04}}, "charge_with_the_Fermi_level_at_mid_gap": {"HSE06": "0", "screened hybrid": "0", "r²SCAN+rVV10": "0", "rev-vdW-DF2": "0"}, "charges_stable_within_the_gap": {"HSE06": [2, 0], "screened hybrid": [2, 0, -1]}, "charge_transition_levels": [{"transition": "(+2/+1)", "caution": "Some of these results are doubtful; see the notes after them.", "from_the_vacuum_eV": {"HSE06": -6.08, "screened hybrid": -6.16, "r²SCAN+rVV10": -6.18, "r²SCAN+rVV10 with spin–orbit coupling": -6.17}, "above_the_valence_band_eV": {"HSE06": 0.5, "screened hybrid": 0.88, "r²SCAN+rVV10": 0.16, "r²SCAN+rVV10 with spin–orbit coupling": 0.13}, "below_the_conduction_band_eV": {"HSE06": 1.02, "screened hybrid": 1.48, "r²SCAN+rVV10": 0.95, "r²SCAN+rVV10 with spin–orbit coupling": 0.95}, "notes_on_the_results": {"caution": ["At the charge +1 the carrier is lower when spread over the cell in r²SCAN+rVV10, where a higher state that holds it is counted. In HSE06 the charge +1 is never the lowest (negative U)."]}}, {"transition": "(+1/0)", "caution": "Some of these results are doubtful; see the notes after them.", "from_the_vacuum_eV": {"HSE06": -6.73, "screened hybrid": -6.95, "r²SCAN+rVV10": -6.97, "rev-vdW-DF2": -6.51, "r²SCAN+rVV10 with spin–orbit coupling": -6.97}, "above_the_valence_band_eV": {"HSE06": -0.15, "screened hybrid": 0.1, "r²SCAN+rVV10": -0.63, "rev-vdW-DF2": -0.34, "r²SCAN+rVV10 with spin–orbit coupling": -0.68}, "below_the_conduction_band_eV": {"HSE06": 1.68, "screened hybrid": 2.26, "r²SCAN+rVV10": 1.74, "rev-vdW-DF2": 1.05, "r²SCAN+rVV10 with spin–orbit coupling": 1.75}, "notes_on_the_results": {"caution": ["The defect overlaps its images, so this value depends on the cell's size. In r²SCAN+rVV10 it moves by -0.13 eV from Γ to the zone's boundary. In HSE06 and the screened hybrid the perfect sheet's own level for trapped holes is deeper than this one or within 0.2 eV of it, so in this step the defect holds them little better, if at all. At the charge +1 the carrier is lower when spread over the cell in r²SCAN+rVV10, where a higher state that holds it is counted. In HSE06 the charge +1 is never the lowest (negative U)."]}}, {"transition": "(0/-1)", "caution": "Some of these results are doubtful; see the notes after them.", "from_the_vacuum_eV": {"HSE06": -4.92, "screened hybrid": -4.94}, "above_the_valence_band_eV": {"HSE06": 1.66, "screened hybrid": 2.1}, "below_the_conduction_band_eV": {"HSE06": -0.14, "screened hybrid": 0.26}, "notes_on_the_results": {"caution": ["The defect overlaps its images, so this value depends on the cell's size."]}}, {"transition": "(+2/0)", "from_the_vacuum_eV": {"HSE06": -6.4, "screened hybrid": -6.55, "r²SCAN+rVV10": -6.58, "r²SCAN+rVV10 with spin–orbit coupling": -6.57}, "above_the_valence_band_eV": {"HSE06": 0.17, "screened hybrid": 0.49, "r²SCAN+rVV10": -0.24, "r²SCAN+rVV10 with spin–orbit coupling": -0.27}, "below_the_conduction_band_eV": {"HSE06": 1.35, "screened hybrid": 1.87, "r²SCAN+rVV10": 1.34, "r²SCAN+rVV10 with spin–orbit coupling": 1.35}}], "agreement_of_the_methods": "HSE06, r²SCAN+rVV10 and rev-vdW-DF2 agree on the sign of the formation energy from the elements, and span 0.19 eV, or 20% of the largest. HSE06, screened hybrid, r²SCAN+rVV10 and rev-vdW-DF2 agree on its charge at mid-gap. From the vacuum, the 3 functionals' (+2/+1) levels span 0.10 eV, or 7% of HSE06's gap. From the vacuum, the 4 functionals' (+1/0) levels span 0.46 eV, or 30% of HSE06's gap. From the vacuum, the 2 functionals' (0/-1) levels span 0.02 eV, or 1% of HSE06's gap. From the vacuum, the 3 functionals' (+2/0) levels span 0.18 eV, or 12% of HSE06's gap.", "states": [{"charge": 2, "method": "HSE06", "net_spin_μB": 0, "structure": "One Se lies 0.09 Å beyond the sheet's outer plane of atoms, bridging two atoms, with 1 Se at 2.31 Å and 1 Ge at 2.38 Å. One Ge lies 0.69 Å along the normal and 0.16 Å sideways from a site of Sn, with 4 Se at 2.35 (×2) and 2.38 (×2) Å. From it, that site's other neighbours are 2 Se at 3.44 and 3.75 Å. A site of Se is empty, and around it Sn–Sn is 4.32 Å, against 3.82 Å in the perfect sheet. Those two sites are 2.71 Å apart. The sheet bends by 0.2 Å across the cell.", "Bader_charges_e": ["Se -0.22", "Ge +1.07"], "one_electron_levels_in_the_gap_eV": {"HSE06": ["0.25: filled, 91% on Se, 8% on Sn"], "r²SCAN+rVV10 with spin–orbit coupling": ["0.27 (×2): filled"]}, "charge_correction_eV": 2.22, "nearest_atoms": ["Se -0.33 -0.44 1.69", "Ge 0.11 -0.82 -0.62", "Se -2.07 -1.97 1.79", "Se 0.22 -3.05 -1.37", "Se 2.10 0.13 -1.45", "Se -1.78 0.14 -1.71", "Sn 2.37 2.48 -0.15", "Sn -1.95 2.47 -0.29", "Se 2.52 -2.22 1.90", "Se 0.23 3.33 -1.51", "Se 3.96 1.31 1.61", "Se -1.72 4.46 1.46", "Se 2.11 4.50 1.54", "Se -3.62 1.34 1.40", "Sn -1.70 -4.28 0.10", "Sn -3.79 -0.95 -0.06", "Sn 2.28 -4.25 0.33", "Sn 4.15 -1.07 0.29"], "next_states_found": [{"higher_by_eV": {"HSE06": 0.09}, "net_spin_μB": 0, "structure": "One Se lies 0.50 Å beyond the sheet's outer plane of atoms, bridging two atoms, with 1 Se at 2.31 Å and 1 Ge at 2.38 Å. One Ge lies 0.19 Å along the normal and 0.56 Å sideways from a site of Sn, with 4 Se at 2.36, 2.38 (×2) and 2.42 Å. From it, that site's other neighbours are 2 Se at 3.19 and 3.50 Å. A site of Se is empty, and around it Sn–Sn is 4.34 Å, against 3.82 Å in the perfect sheet. Those two sites are 2.70 Å apart. The sheet bends by 0.2 Å across the cell."}]}, {"charge": 1, "method": "HSE06", "net_spin_μB": 1, "structure": "One Se lies 1.58 Å along the normal and 0.74 Å sideways from a site of Sn, with 1 Se at 2.32 Å and 1 Ge at 2.39 Å. From it, that site's other neighbours are 4 Se at 3.36, 3.73, 3.99 and 4.05 Å. One Ge lies 0.76 Å along the normal and 0.19 Å sideways from a site of Sn, with 4 Se at 2.36 (×3) and 2.39 Å. A site of Se is empty, and around it Sn–Sn is 4.18 Å, against 3.82 Å in the perfect sheet. Those two sites are 2.71 Å apart.", "largest_moments_μB": ["Sn 0.24", "Se 0.16", "Se 0.12", "Se 0.12", "Se 0.09"], "Bader_charges_e": ["Se -0.24", "Ge +1.07"], "one_electron_levels_in_the_gap_eV": {"HSE06": ["0.25: up, filled, 90% on Se, 10% on Sn", "0.87: up, filled, 70% on Se, 29% on Sn", "0.30: down, filled, 90% on Se, 9% on Sn"], "r²SCAN+rVV10 with spin–orbit coupling": ["0.23: filled", "0.28: filled", "0.76: filled"]}, "charge_correction_eV": 0.57, "nearest_atoms": ["Se -0.31 -0.44 1.62", "Ge 0.08 -0.83 -0.71", "Se -2.02 -1.99 1.77", "Se -1.84 0.07 -1.75", "Se 0.24 -3.08 -1.40", "Se 2.07 0.13 -1.53", "Sn -1.81 2.38 0.02", "Sn 2.36 2.53 -0.26", "Se 2.53 -2.22 1.83", "Se 3.92 1.32 1.50", "Se 2.16 4.51 1.51", "Se 0.28 3.44 -1.55", "Se -3.75 1.23 1.55", "Se -1.68 4.62 1.61", "Sn -1.70 -4.28 0.09", "Sn -3.77 -0.93 -0.04", "Sn 4.12 -1.05 0.18", "Sn 2.27 -4.25 0.26"], "next_states_found": [{"higher_by_eV": {"HSE06": 0.29}, "net_spin_μB": 1, "structure": "One Ge lies 0.19 Å along the normal and 0.09 Å sideways from a site of Sn, with 6 Se at 2.57, 2.61, 2.64, 2.67, 2.75 and 2.88 Å. Of the host's atoms, these have drawn together: Se–Se from 3.82 to 2.36 Å. Of the host's atoms, these have drawn apart: Se–Sn from 2.70 to 3.84 Å and Se–Sn from 2.70 to 3.87 Å. The sheet bends by 0.2 Å across the cell."}]}, {"charge": 0, "method": "HSE06", "net_spin_μB": 0, "structure": "One Ge lies on a site of Sn, with 6 Se at 2.58 Å.", "Bader_charges_e": ["Ge +1.14"], "one_electron_levels_in_the_gap_eV": {"HSE06": [], "r²SCAN+rVV10 with spin–orbit coupling": []}, "nearest_atoms": ["Ge 0.00 0.00 0.00", "Se 0.00 -2.09 -1.52", "Se 0.00 2.09 1.52", "Se 1.81 1.05 -1.52", "Se 1.81 -1.04 1.52", "Se -1.81 -1.04 1.52", "Se -1.81 1.05 -1.52", "Sn -1.89 3.28 0.00", "Sn 1.89 -3.28 0.00", "Sn 1.89 3.28 0.00", "Sn 3.79 0.00 0.00", "Sn -1.90 -3.28 0.00", "Sn -3.79 0.00 0.00"], "next_states_found": [{"higher_by_eV": {"HSE06": 1.02}, "net_spin_μB": 0, "structure": "One Se lies 1.64 Å along the normal and 0.63 Å sideways from a site of Sn, with 1 Se at 2.31 Å and 1 Ge at 2.39 Å. From it, that site's other neighbours are 4 Se at 3.32, 3.80, 4.00 and 4.02 Å. One Ge lies 0.72 Å along the normal and 0.22 Å sideways from a site of Sn, with 4 Se at 2.33, 2.37 (×2) and 2.39 Å. A site of Se is empty, and around it Sn–Sn is 4.01 Å, against 3.82 Å in the perfect sheet. Those two sites are 2.71 Å apart. The sheet bends by 0.2 Å across the cell."}, {"higher_by_eV": {"HSE06": 1.34}, "net_spin_μB": 0, "structure": "One Ge lies 0.13 Å along the normal and 0.06 Å sideways from a site of Sn, with 6 Se at 2.75 (×2), 2.77 and 2.84 (×3) Å. Of the host's atoms, these have drawn together: Se–Se from 3.82 to 2.36 Å. Of the host's atoms, these have drawn apart: Se–Sn from 2.70 to 3.92 Å and Se–Sn from 2.70 to 3.93 Å. The sheet bends by 0.2 Å across the cell."}]}, {"charge": -1, "method": "HSE06", "net_spin_μB": 1, "structure": "One Ge lies on a site of Sn, with 6 Se at 2.63 Å.", "largest_moments_μB": ["Ge 0.08"], "Bader_charges_e": ["Ge +1.04"], "one_electron_levels_in_the_gap_eV": {"HSE06": ["1.29: up, filled, 69% on Se, 23% on Sn, 8% on Ge"]}, "charge_correction_eV": 0.54, "nearest_atoms": ["Ge 0.00 0.00 -0.01", "Se 0.00 -2.13 -1.54", "Se 0.00 2.14 1.53", "Se 1.85 1.07 -1.54", "Se 1.85 -1.06 1.54", "Se -1.85 -1.06 1.54", "Se -1.85 1.07 -1.54", "Sn -1.89 3.27 0.00", "Sn 1.89 -3.27 0.00", "Sn -1.89 -3.27 0.00", "Sn -3.78 0.00 0.00", "Sn 3.78 0.00 0.00", "Sn 1.89 3.28 0.00"]}], "lowest_neutral_shapes_of_the_search": [{"method": "r²SCAN+rVV10, roughly, in the small cell", "above_the_lowest_eV": 0.0, "net_spin_μB": 0, "structure": "One Ge lies on a site of Sn, with 6 Se at 2.59 Å."}, {"method": "r²SCAN+rVV10, roughly, in the small cell", "above_the_lowest_eV": 1.78, "net_spin_μB": 0, "structure": "One Ge lies 0.10 Å along the normal and 0.09 Å sideways from a site of Sn, with 6 Se at 2.74 (×2), 2.78 (×2), 2.82 and 2.85 Å. Of the host's atoms, these have drawn together: Se–Se from 3.82 to 2.36 Å. Of the host's atoms, these have drawn apart: Se–Sn from 2.71 to 3.89 Å and Se–Sn from 2.71 to 3.90 Å."}], "run_times": ["r²SCAN+rVV10 single point in our DFT code (36 atoms): 18 s on 4 vCPUs (AMD EPYC).", "r²SCAN+rVV10 rough relaxations of the search, up to eight in turn, in our DFT code, 16 runs (36 atoms): 42 to 1,050 s each on 4 vCPUs (AMD EPYC, Intel Xeon).", "relaxations with a learned potential, and not DFT (36 atoms): 10 s on one shared H100.", "relaxations with the learned potential PET-MAD, and not DFT (36 atoms): 102 s on 16 vCPUs (AMD EPYC).", "r²SCAN+rVV10 single point in our DFT code, 5 runs (108 atoms): 45 to 222 s each on 16 vCPUs (AMD EPYC, Intel Xeon).", "r²SCAN+rVV10 relaxation in our DFT code, 12 runs (108 atoms): 114 to 779 s each on 16 vCPUs (AMD EPYC, AMD EPYC 9755, Intel Xeon).", "HSE06 single point in our DFT code (108 atoms): 14 s on one H200.", "HSE06 relaxation in our DFT code, 7 runs (108 atoms): 200 to 2,107 s each on 16 vCPUs (AMD EPYC, Intel Xeon).", "HSE06 relaxation in our DFT code, 5 runs (108 atoms): 12 to 28 s each on one H200.", "HSE06 search for a lower electronic state in our DFT code, in which at least one calculation stopped for want of memory, 3 runs (108 atoms): 2,330 to 3,068 s each on 16 vCPUs (Intel Xeon).", "HSE06 search for a lower electronic state in our DFT code, 3 runs (108 atoms): 670 to 1,923 s each on 60 vCPUs (AMD EPYC, Intel Xeon).", "r²SCAN+rVV10 search for a lower electronic state in our DFT code, 3 runs (108 atoms): 172 to 580 s each on 16 vCPUs (AMD EPYC, Intel Xeon).", "screened hybrid single point in our DFT code (108 atoms): 36 s on one H200.", "screened hybrid single point with a search for a lower electronic state in our DFT code, 3 runs (108 atoms): 2,642 to 3,543 s each on 32 vCPUs (Intel Xeon).", "rev-vdW-DF2 single point in our DFT code (108 atoms): 47 s on 16 vCPUs (AMD EPYC).", "rev-vdW-DF2 relaxation with a search for a lower electronic state in our DFT code, 5 runs (108 atoms): 84 to 594 s each on 16 vCPUs (AMD EPYC, Intel Xeon).", "r²SCAN+rVV10 spin–orbit single point in our DFT code (108 atoms): 14 s on one H200.", "r²SCAN+rVV10 spin–orbit single point with a search for a lower electronic state in our DFT code, 2 runs (108 atoms): 141 to 1,066 s each on 32 vCPUs (Intel Xeon).", "HSE06 search for a lower electronic state in our DFT code (108 atoms): 924 s on 16 vCPUs (AMD EPYC).", "HSE06 search for a lower electronic state in our DFT code, 2 runs (108 atoms): 36 to 51 s each on one H200.", "screened hybrid single point with a search for a lower electronic state in our DFT code, 2 runs (108 atoms): 46 to 118 s each on one H200.", "r²SCAN+rVV10 spin–orbit single point with a search for a lower electronic state in our DFT code (108 atoms): 17 s on one H200."]}